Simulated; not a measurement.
{"formula": "LiSnAsF6", "space_group": "P3", "property": "Bader charges", "method": {"name": "r²SCAN+rVV10, with Bader's analysis of the density", "program": "our DFT code", "known_error": "In our tests on over 100 crystals, our DFT code's and VASP's mean charges of an element differed by 0.01 e in the median, and by about 0.3 e at most, in perchlorates, where our DFT code's match a calculation with all the electrons."}, "notes": ["Sites are numbered by element in the order of the structure's list, and are given only where an element's atoms differ by 0.05 e or more.", "A Bader charge is not an oxidation state: in a salt it's usually smaller, and in an alloy it also counts how the atoms share the space.", "Our own script averages the atoms' charges, and gives any maximum of the density on a bond between two like atoms of a non-metal or metalloid to those atoms.", "The values leave out spin–orbit coupling.", "The remaining notes are on the crystal's structure and ground state.", "The gap of a halide in r²SCAN+rVV10 is typically 25 to 35% too narrow, by our tests."], "values": {"mean_charges_e": {"Li": 0.92, "Sn": 1.61, "As": 2.07, "F": -0.77}, "charges_of_unlike_sites_e": {"F1": -0.81, "F2": -0.73}, "mean_basin_volumes_Å3": {"Li": 3.1, "Sn": 22.7, "As": 14.7, "F": 15.3}}, "structure": {"cell": {"a": 5.619, "c": 4.859}, "sites": [["Li", "1a", 0, 0, 0], ["Sn", "1b", "1/3", "2/3", 0.4229], ["As", "1c", "2/3", "1/3", 0.9331], ["F", "3d", 0.0968, 0.7514, 0.1548], ["F", "3d", 0.3716, 0.1482, 0.7232]], "relaxed_in": "r²SCAN+rVV10", "starting_structure": "a calculated one from the Alexandria database"}, "ground_state": {"method": "r²SCAN+rVV10", "program": "our DFT code", "energy_above_hull_meV_per_atom": 106, "magnetic_order": "none"}, "run_times": {"this_property": ["Our DFT code, r²SCAN+rVV10 single point with Bader charges (9 atoms, 324 k-points): 25 s on 4 vCPUs (Intel Xeon)."]}}